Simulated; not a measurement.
{"title": "COF₂ breaking the Si–O back bond of (*O)₃SiF, on amorphous SiO₂ with 4.1 OH per nm², at site 1", "sort": "cleavage of a back bond", "process": "chemical etching, by neutral molecules or atoms in a vacuum, with no ions, light or solvent", "equation": "(*O)₃SiF + COF₂(g) → (*O)₂SiF₂ + *OCOF", "notation": "A star marks an atom that is bound to the rest of the solid, a dot a dangling bond, and (g) one molecule or atom in the gas.", "surface": "amorphous SiO₂ with 4.1 OH per nm². On the reacting Si atom, F took the place of OH. The values are those of this slab's site 1 alone, and a glass's other sites can differ widely, even with the same formula.", "molecules": ["COF₂, carbonyl fluoride"], "series": [{"series": "A molecule breaks one of a surface atom's bonds (the proton's relay: none; the surface: amorphous SiO₂ with 4.1 OH per nm²; the site: 1; the bond: to *O (a back bond); the atom's end groups: F; the atom's bonds to the solid: 3)", "what_changes": "the etchant", "here": "COF₂"}, {"series": "A molecule breaks one of a surface atom's bonds (the etchant: COF₂; the proton's relay: none; the atom's end groups: F; the atom's bonds to the solid: 3; the kind of bond: one to the solid)", "what_changes": "the surface and its site", "here": "amorphous SiO₂ with 4.1 OH per nm²; site 1; (*O)₃SiF; bond to *O (a back bond)"}, {"series": "A molecule breaks one of a surface atom's bonds (the etchant: COF₂; the proton's relay: none; the surface: amorphous SiO₂ with 4.1 OH per nm²; the site: 1; the atom's end groups at first: F; the kind of bond: one to the solid; the earlier steps' gas: HF)", "what_changes": "the number of earlier steps on that atom", "here": "0, (*O)₃SiF, bond to *O (a back bond)"}], "method": {"slab": "The slab was cut from a glass that the learned potential PET-MAD-S 1.6 quenched from the melt, and that r²SCAN+rVV10 relaxed to zero stress. Its lower part is held, and the cut bonds there are capped with H or OH. That potential chose which silanols to condense, and annealed the top, and r²SCAN+rVV10 then chose among several forms. For this record DFT relaxed all but the 34 held atoms of the slab's 100 (Si₂₉H₁₁O₅₉F), in a periodic cell of 12.05 by 12.04 Å at 91° (1.45 nm²) that is 25 Å high. The cell's sides and the held atoms' places were set beforehand, with our DFT code, another plane-wave PAW code.", "dft": "Plane-wave PAW DFT in VASP 6.6.1, with a cutoff of 500 eV, the Γ point alone, Gaussian smearing of 0.01 eV and a dipole correction. Each gas is one molecule in a box, at the same cutoff. The PAW datasets are VASP's C_GW_new, F_GW_new, H_GW, O_GW_new and Si, whose projectors are applied in real space on slabs. Structures were converged on r²SCAN+rVV10's own forces, to 0.03 eV/Å unless a doubt says otherwise, by our optimiser, in which a learned potential only chooses the next point. Each energy is then a single point from a fresh start, with its total moment held at a whole number. Where a closed shell on a slab had orbitals that polarise easily, or a narrow gap, a start with opposed moments was tried too, and a triplet if that won, if the gap was narrow or, in r²SCAN+rVV10, if one atom had filled and empty levels close together. A molecule with a small gap was tried at other total moments. Other methods began from r²SCAN+rVV10's moments, and on a slab kept an open shell's total. The lowest state is given, and that search can miss a lower one. The values in HSE06-D3(BJ), rev-vdW-DF2 and RPBE are such single points on r²SCAN+rVV10's structures, and not those methods' own minima or saddles. RPBE has no dispersion term, so can put a state that dispersion binds, as it does a large adsorbed molecule, far too high. Short launches in RPBE start each run, seed its spins, and print the charges of r²SCAN+rVV10's orbitals, which they then hold still. Their energies and forces, of which VASP can warn, aren't used. HSE06's exact exchange is on VASP's coarser grid (PRECFOCK = Fast), which by an estimate puts about 1% of such cases off by 0.02 to 0.05 eV, or over 10% of a small value.", "search": "Paths were searched with the potential PET-MAD (PET-MAD-S 1.6, learned from r²SCAN without spin), with D3(BJ) added. From 3 choices of reacting atoms it relaxed 179 poses with the bonds half made, tried to climb from 26 of them to saddles, and drove the bonds from 16 other starts, and found 15 paths, repeats included. 3 of the lowest paths were then tried in DFT. The record gives one that runs downhill from the gas if there is one, and otherwise the lowest, preferring those without side reactions. Each saddle has a negative curvature in DFT, and was followed down on both sides. A lower path, or another reaction altogether, may exist. Any barrier between the gas and the path's start wasn't searched for in DFT. Beside those counts, a second search from 40 new starts, with another learned potential, offered DFT no further path. The lowest product was also sought by a second search, from new starts.", "clusters": "A value “on a cluster” is the slab's in HSE06-D3(BJ), plus the named method's less HSE06-D3(BJ)'s on CH5F3O4Si2, which is cut from each structure around the reacting atoms, with H on its 5 cut bonds. A gas is its own cluster. Those runs are PySCF's, all-electron and scalar-relativistic (X2C), with density fitting and no counterpoise correction. The functionals are in x2c-TZVPPall with added diffuse functions, and the VV10 and rVV10 terms are evaluated on densities that were converged without them. CCSD(T) is on restricted Hartree–Fock orbitals in x2c-TZVPPall, with a frozen core, and without the empty natural orbitals that MP2 and HSE06 hardly fill. MP2 adds those orbitals and the step to x2c-QZVPPall with diffuse functions, without extrapolating. Whatever the cluster leaves out, such as most of a molecule's binding by dispersion, stays the hybrid's. As a test of the cut, the change from r²SCAN+rVV10 to HSE06-D3(BJ) in the barrier differs by 0.01 eV between cluster and slab, or 0% of that value. In six steps of deposition, ωB97M-V's values on a cluster lay a mean 0.07 eV (6%) from its values on the whole slab in our DFT code, mostly binding more, and 0.19 eV (25%) for one adsorption.", "zero_point_terms": "They are harmonic, from the vibrations of 10 atoms at and around the reacting bonds, with all the others held. DFT's are from central differences of 0.03 Å, which soften the turning of an X–H, so that a free H₂'s or HF's reads up to about 200i cm⁻¹. "}, "known_errors": ["Where 17 saddles from the same search were set against experiments, mostly for small molecules on silicon and metals, r²SCAN+rVV10's energy from the gas was off by 0.38 eV on average (70% of their mean size), and too low in 16. Against seven measured activation energies of eliminations from silanes, halodisilanes and germanes in the gas, r²SCAN+rVV10 with zero-point terms was off by 0.18 eV on average (8%), and missed our mark on the changes between like reactions (0.28 eV off, or about 100% of their mean size). On those molecules ωB97M-V (7%) and CCSD(T) (5%) met our marks. The highest step of one atom's removal didn't predict the measured activation energies of eight whole etches of Si and SiO₂, and missed our mark. Three of those, all by halogens or their atoms, had a stage for which no path to a stable product was found, and the other five were off by 0.8 eV on average (about 80%). These checks, and any counts of repeated searches, are from calculations in our DFT code, another code. The quickest 26 of 28 steps that were searched afresh in both codes had the same sort of outcome, though in one a search found only a part of the path. Their r²SCAN+rVV10 barriers and other energies differed by a mean 0.018 eV (under 2%), and by at most 0.05 eV but for two reaction energies (0.13 and 0.28 eV), whose searches probably found different products. The other 2 weren't compared.", "In a random 44 steps with a whole barrier, a harder search from another seed moved that by a mean 0.04 eV (3%), and lowered no highest saddle by over 0.05 eV, but in two it found only a barrier 0.3 or 0.5 eV (5 or 48%) higher. Of eight with a partial or stray path, it lowered one by 1.05 eV (75% of those barriers' mean). Of 11 with no barrier, it gave a saddle in one. ", "Energies are electronic ones, extrapolated to no smearing, with no zero-point, thermal or entropy terms and no spin–orbit coupling. They hold for this slab and coverage, and the slab's size wasn't varied for this case."], "doubts": ["This is one patch of 1.5 nm² of one glass, whose sites differ from each other and from other patches'. It has strained small rings, and hollows about 5 Å deep.", "Some of these results are doubtful; see the notes after them."], "reacting_bonds": {"mechanism_searched": "The reacting Si atom gains F, and the O atom from which it parts gains COF.", "site_and_mechanism": "directly", "bonds_to_form": ["Si74–F103", "O63–C101"], "bonds_to_break": ["F103–C101", "Si74–O63"]}, "outcome": "One saddle was found on the path.", "values": [{"quantity": "barrier", "definition": "The energy of the saddle less that of the adsorbed complex. The path itself starts 0.09 eV above the latter, and no barrier between those two was calculated.", "eV": {"r²SCAN+rVV10": 1.86, "CCSD(T) on a cluster": 2.17, "HSE06-D3(BJ)": 2.08, "rev-vdW-DF2": 1.76, "RPBE": 2.03, "ωB97M-V on a cluster": 2.04}, "agreement": "The slab's 3 methods with dispersion span 0.32 eV, or 17% of r²SCAN+rVV10's value.", "zero_point_term_to_add_eV": {"r²SCAN+rVV10": -0.02}}, {"quantity": "saddle's energy from the gas", "definition": "The energy of the saddle less that of the reactants apart. It's negative where the saddle lies below the gas's level.", "eV": {"r²SCAN+rVV10": 1.35, "CCSD(T) on a cluster": 1.75, "HSE06-D3(BJ)": 1.68, "rev-vdW-DF2": 1.35, "RPBE": 2.23, "ωB97M-V on a cluster": 1.62}, "agreement": "The slab's 3 methods with dispersion agree on the sign, and span 0.33 eV, or 24% of r²SCAN+rVV10's value. RPBE, without dispersion, has the same sign as r²SCAN+rVV10.", "zero_point_term_to_add_eV": {"r²SCAN+rVV10": 0.0}}, {"quantity": "reverse barrier", "definition": "The energy of the saddle less that of the path's end.", "eV": {"r²SCAN+rVV10": 3.11, "CCSD(T) on a cluster": 3.45, "HSE06-D3(BJ)": 3.35, "rev-vdW-DF2": 2.98, "RPBE": 3.42, "ωB97M-V on a cluster": 3.29}, "agreement": "The slab's 3 methods with dispersion span 0.37 eV, or 12% of r²SCAN+rVV10's value.", "zero_point_term_to_add_eV": {"r²SCAN+rVV10": -0.02}}, {"quantity": "largest rise", "definition": "Each method's own largest rise from one state to a later one, between the reactants and the products, among the states that it calculated. In r²SCAN+rVV10 it's from the adsorbed complex to the saddle.", "eV": {"r²SCAN+rVV10": 1.86, "CCSD(T) on a cluster": 2.17, "HSE06-D3(BJ)": 2.08, "rev-vdW-DF2": 1.76, "RPBE": 2.23, "ωB97M-V on a cluster": 2.04}, "agreement": "The slab's 3 methods with dispersion span 0.32 eV, or 17% of r²SCAN+rVV10's value.", "zero_point_term_to_add_eV": {"r²SCAN+rVV10": -0.02}}, {"quantity": "adsorption energy", "definition": "The energy of the adsorbed complex less that of the reactants apart. It's negative where the gas binds, before it reacts. Only places near the reacting sites were searched.", "eV": {"r²SCAN+rVV10": -0.51, "CCSD(T) on a cluster": -0.42, "HSE06-D3(BJ)": -0.4, "rev-vdW-DF2": -0.41, "RPBE": 0.2, "ωB97M-V on a cluster": -0.42}, "agreement": "The slab's 3 methods with dispersion agree on the sign, and span 0.11 eV, or 22% of r²SCAN+rVV10's value. RPBE, without dispersion, has the opposite sign to r²SCAN+rVV10.", "zero_point_term_to_add_eV": {"r²SCAN+rVV10": 0.02}}, {"quantity": "reaction energy", "definition": "The energy of the path's end less that of the reactants apart. It's negative where the step releases energy. The product is the minimum in which this path ends, and may not be the lowest.", "eV": {"r²SCAN+rVV10": -1.76, "CCSD(T) on a cluster": -1.7, "HSE06-D3(BJ)": -1.66, "rev-vdW-DF2": -1.63, "RPBE": -1.19, "ωB97M-V on a cluster": -1.67}, "agreement": "The slab's 3 methods with dispersion agree on the sign, and span 0.13 eV, or 7% of r²SCAN+rVV10's value. RPBE, without dispersion, has the same sign as r²SCAN+rVV10.", "zero_point_term_to_add_eV": {"r²SCAN+rVV10": 0.02}}], "rate_constants": {"about": "log₁₀ of rates in s⁻¹ over one saddle at one site, by harmonic transition-state theory. Each takes its method's energies, and r²SCAN+rVV10's quantum vibrations of the atoms that the zero-point terms cover, with those under 50 cm⁻¹ raised to that. The spread is that of the methods with dispersion. It isn't the whole error, since tunnelling, other paths, anharmonic motion and the other atoms' entropy are left out. None is given where a barrier is too low for the theory, or from a molecule that the method binds by under 3kT. They haven't been checked against measurements, and aren't rates of growth or etching.", "tables": [{"of": "From the gas over the saddle. It's for a free site and an ideal gas at 1 Torr, and holds while adsorbed molecules mostly desorb again. None is given where they would mostly fill the site.", "rates": [{"celsius": 25, "log10_per_second": {"r²SCAN+rVV10": -22.9, "CCSD(T) on a cluster": -29.7, "HSE06-D3(BJ)": -28.6, "rev-vdW-DF2": -22.9, "RPBE": -37.8, "ωB97M-V on a cluster": -27.5}, "spread_in_decades": 6.8}, {"celsius": 250, "log10_per_second": {"r²SCAN+rVV10": -12.9, "CCSD(T) on a cluster": -16.7, "HSE06-D3(BJ)": -16.1, "rev-vdW-DF2": -12.9, "RPBE": -21.4, "ωB97M-V on a cluster": -15.5}, "spread_in_decades": 3.8}, {"celsius": 600, "log10_per_second": {"r²SCAN+rVV10": -7.3, "CCSD(T) on a cluster": -9.6, "HSE06-D3(BJ)": -9.3, "rev-vdW-DF2": -7.3, "RPBE": -12.4, "ωB97M-V on a cluster": -8.9}, "spread_in_decades": 2.3}]}, {"of": "From the adsorbed complex over the saddle. The molecule can desorb instead, so this doesn't rank gases by how readily they react.", "rates": [{"celsius": 25, "log10_per_second": {"r²SCAN+rVV10": -20.0, "CCSD(T) on a cluster": -25.3, "HSE06-D3(BJ)": -23.8, "rev-vdW-DF2": -18.3, "RPBE": null, "ωB97M-V on a cluster": -23.1}, "spread_in_decades": 7.0}, {"celsius": 250, "log10_per_second": {"r²SCAN+rVV10": -6.8, "CCSD(T) on a cluster": -9.8, "HSE06-D3(BJ)": -8.9, "rev-vdW-DF2": -5.8, "RPBE": null, "ωB97M-V on a cluster": -8.5}, "spread_in_decades": 4.0}, {"celsius": 600, "log10_per_second": {"r²SCAN+rVV10": 0.3, "CCSD(T) on a cluster": -1.5, "HSE06-D3(BJ)": -1.0, "rev-vdW-DF2": 0.9, "RPBE": null, "ωB97M-V on a cluster": -0.8}, "spread_in_decades": 2.4}]}, {"of": "Backwards from the path's end over the saddle.", "rates": [{"celsius": 25, "log10_per_second": {"r²SCAN+rVV10": -40.8, "CCSD(T) on a cluster": -46.6, "HSE06-D3(BJ)": -44.8, "rev-vdW-DF2": -38.7, "RPBE": -46.0, "ωB97M-V on a cluster": -43.8}, "spread_in_decades": 7.9}, {"celsius": 250, "log10_per_second": {"r²SCAN+rVV10": -18.4, "CCSD(T) on a cluster": -21.8, "HSE06-D3(BJ)": -20.8, "rev-vdW-DF2": -17.2, "RPBE": -21.4, "ωB97M-V on a cluster": -20.2}, "spread_in_decades": 4.6}, {"celsius": 600, "log10_per_second": {"r²SCAN+rVV10": -6.5, "CCSD(T) on a cluster": -8.5, "HSE06-D3(BJ)": -7.9, "rev-vdW-DF2": -5.8, "RPBE": -8.3, "ωB97M-V on a cluster": -7.6}, "spread_in_decades": 2.7}]}]}, "notes": ["A separate search over sites and conformers found no product of this equation alone that lies more than 0.05 eV below this path's."], "states": {"about": "All of these are r²SCAN+rVV10's, unless a key names another method. An atom's number is its place in the cell, and a bonded neighbour is any atom within about 1.3 times the sum of the covalent radii, which at a saddle can be a mere contact. Energies count from the surface before the step, with any arriving gas far away. An imaginary wavenumber is from DFT's curvature along a direction that the optimiser's model gave, so its size is roughly a lower limit. Stiff vibrations are the harmonic ones above 1300 cm⁻¹, of the atoms around the reacting bonds alone. A slab's gap and edges are those of the whole thin slab at its k-points, surface states and underside included, so they aren't the material's own. Where a molecule has no bound empty level, its LUMO is a state of its box. The dipole is the whole cell's, and is positive where its positive end is on top. Bader's charges are from VASP's smooth valence density, in basins that critic2 found, and in tests lay up to 0.23 e from those of our DFT code (about 6% of Si's, and 10% of H's). ", "in_order": [{"state": "the surface before the step", "is": "a minimum", "lengths_Å": {"Si74–O63": 1.63}, "bonded_neighbours_Å": {"O63": "Si74 1.63, Si48 1.63", "Si74": "F100 1.58, O77 1.60, O78 1.61, O63 1.63"}, "bader_charges_e": {"O63": -1.62, "Si74": 3.26}, "gap_eV": {"r²SCAN+rVV10": 6.21, "HSE06-D3(BJ)": 7.35}, "band_edges_from_the_vacuum_eV": {"r²SCAN+rVV10": {"highest_filled": -8.31, "lowest_empty": -2.1}, "HSE06-D3(BJ)": {"highest_filled": -9.27, "lowest_empty": -1.92}}, "dipole_e_Å": -0.65, "angles_deg": {"Si74–O63–Si48": 125}}, {"state": "the arriving gas", "is": "a molecule of COF₂", "lengths_Å": {"F103–C101": 1.32}, "stiff_vibrations_per_cm": [1967], "bonded_neighbours_Å": {"C101": "O102 1.17, F103 1.32, F104 1.32", "F103": "C101 1.32"}, "bader_charges_e": {"C101": 2.46, "F103": -0.65}, "homo_lumo_gap_eV": {"r²SCAN+rVV10": 7.49, "HSE06-D3(BJ)": 9.05}}, {"state": "the adsorbed complex", "is": "a minimum off the path, the lowest that was found with the gas whole, which may lie at another site", "energy_eV": -0.51, "lengths_Å": {"F103–C101": 1.31, "O102–H95": 2.22, "O102–Si72": 3.15}, "stiff_vibrations_per_cm": [1916], "bonded_neighbours_Å": {"Si72": "O70 1.61, O96 1.62, O94 1.63, O60 1.64", "H95": "O94 0.96", "C101": "O102 1.18, F104 1.31, F103 1.31", "O102": "C101 1.18", "F103": "C101 1.31"}, "bader_charges_e": {"Si72": 3.23, "H95": 0.68, "C101": 2.48, "O102": -1.19, "F103": -0.65, "sum over the atoms from the gas": -0.02}, "gap_eV": {"r²SCAN+rVV10": 6.3, "HSE06-D3(BJ)": 7.56}, "dipole_e_Å": -0.58}, {"state": "the path's start", "is": "a minimum", "energy_eV": -0.42, "lengths_Å": {"Si74–F103": 3.41, "O63–C101": 2.7, "F103–C101": 1.32, "Si74–O63": 1.64}}, {"state": "the saddle", "is": "a saddle", "energy_eV": 1.35, "lengths_Å": {"Si74–F103": 1.89, "O63–C101": 1.66, "F103–C101": 1.64, "Si74–O63": 1.79}, "angles_deg": {"C101–F103–Si74": 97, "O63–Si74–F103": 73, "F103–C101–O63": 83, "Si74–O63–C101": 101}, "imaginary_wavenumber_per_cm": 304, "stiff_vibrations_per_cm": [1912], "bonded_neighbours_Å": {"O63": "C101 1.66, Si48 1.69, Si74 1.79", "Si74": "F100 1.59, F103 1.89, O77 1.61, O78 1.65, O63 1.79", "C101": "O102 1.18, O63 1.66, F104 1.31, F103 1.64", "F103": "C101 1.64, Si74 1.89"}, "bader_charges_e": {"O63": -1.41, "Si74": 3.28, "C101": 2.24, "F103": -0.67, "sum over the atoms from the gas": -0.28}, "gap_eV": {"r²SCAN+rVV10": 6.37, "HSE06-D3(BJ)": 7.51}, "dipole_e_Å": -0.46}, {"state": "the path's end", "is": "a minimum", "energy_eV": -1.76, "lengths_Å": {"Si74–F103": 1.58, "O63–C101": 1.32, "F103–C101": 3.58, "Si74–O63": 3.92}, "stiff_vibrations_per_cm": [1848], "bonded_neighbours_Å": {"O63": "C101 1.32, Si48 1.67", "Si74": "F100 1.57, F103 1.58, O78 1.59, O77 1.61", "C101": "O102 1.19, O63 1.32, F104 1.33", "F103": "Si74 1.58"}, "bader_charges_e": {"O63": -1.38, "Si74": 3.27, "C101": 2.39, "F103": -0.84, "sum over the atoms from the gas": -0.3}, "gap_eV": {"r²SCAN+rVV10": 6.23, "HSE06-D3(BJ)": 7.37}, "dipole_e_Å": -0.74}]}, "structures": {"about": "Positions in Å of the reacting groups and the atoms that hold them, with the vacuum along +z. The minima and saddles are r²SCAN+rVV10's. The slab is periodic in its plane, so two bonded atoms may be printed a cell apart.", "the path's start": "Si48 7.62 2.43 12.00; O63 7.20 2.78 13.55; Si74 7.46 1.79 14.83; O77 6.30 0.70 14.92; O78 8.86 1.01 14.91; F100 7.31 2.71 16.11; C101 4.59 3.49 13.56; O102 4.40 2.53 12.92; F103 4.54 3.56 14.88; F104 4.90 4.68 13.11", "the saddle": "Si48 7.63 2.41 11.94; O63 7.01 2.73 13.48; Si74 7.29 1.87 15.02; O77 6.28 0.62 15.08; O78 8.69 1.10 14.59; F100 7.76 2.40 16.45; C101 5.46 3.28 13.71; O102 4.60 2.64 13.23; F103 5.80 3.00 15.29; F104 5.60 4.58 13.67", "the path's end": "Si48 7.54 2.53 11.92; O63 6.81 3.21 13.26; Si74 8.02 0.74 16.06; O77 6.89 0.39 14.97; O78 9.48 0.30 15.60; F100 7.70 0.09 17.44; C101 5.61 2.80 13.61; O102 4.88 2.05 13.03; F103 7.96 2.31 16.26; F104 5.28 3.37 14.77"}, "notes_on_the_results": {"doubts": ["The search met a form of the surface 0.24 eV below the one that it began from, and energies count from the lower. A state that doesn't share that form may be too high by about as much."]}, "run_times": ["search for the lowest product with the learned potential PET-MAD and D3(BJ) (104 atoms): 599 s on 16 vCPUs (AMD EPYC).", "search for the step's paths with the learned potential PET-MAD and D3(BJ) (104 atoms): 3,656 s on 16 vCPUs (AMD EPYC).", "starts for a second search with the learned potential PET-MAD and D3(BJ) (104 atoms): 440 s on 8 vCPUs (AMD EPYC).", "searches for saddles and their ends with a learned potential, and not DFT (104 atoms): 96 s on one shared H100.", "first guesses at the step's saddles with the learned potential PET-MAD and D3(BJ) (104 atoms): 447 s on 16 vCPUs (AMD EPYC).", "relaxations with a learned potential, and not DFT (104 atoms): 84 s on one shared H100.", "checks of the proposed structures with the learned potential PET-MAD and D3(BJ) (104 atoms): 39 s on 8 vCPUs (AMD EPYC).", "single points of a molecule or a capped cluster in HSE06-D3(BJ), ωB97M-V, r²SCAN+rVV10, in a triple-zeta basis, in PySCF, 5 runs (4 to 15 atoms): 21 to 139 s each on 8 vCPUs (AMD EPYC).", "CCSD(T) of a molecule or a capped cluster in a triple-zeta basis, with MP2 in a quadruple-zeta one, in PySCF, 2 runs (4 to 11 atoms): 21 to 135 s each on 8 vCPUs (AMD EPYC).", "CCSD(T) of a molecule or a capped cluster in a triple-zeta basis, with MP2 in a quadruple-zeta one, in PySCF, 3 runs (15 atoms): 1,014 to 1,291 s each on 16 vCPUs (AMD EPYC)."]}